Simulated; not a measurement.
{"title": "H* + H* → H₂(g), at two neighbouring top atoms (Si–H and Ge–H) on H-covered Si(111)", "sort": "recombinative desorption", "process": "epitaxy on Si from the vapour, or its doping, pretreatment or contamination", "equation": "H* + H* → H₂(g)", "surface": "H-covered Si(111): unreconstructed. Each dangling bond bears H. The site is two neighbouring top atoms (Si and Ge), which each bear H. In the equation, * marks a group on the surface.", "series": [{"series": "recombinative desorption, as the face changes (reaction: H* + H* → H₂(g); crystal: Si; cover of the other sites: H; site's atoms: Si and Ge)", "what_changes": "the face", "here": "(111), at two neighbouring top atoms (Si–H and Ge–H)"}, {"series": "recombinative desorption, as the site's atoms change (reaction: H* + H* → H₂(g); crystal: Si; face: (111); cover of the other sites: H; site: two neighbouring top atoms)", "what_changes": "the site's atoms", "here": "at two neighbouring top atoms (Si–H and Ge–H)"}, {"series": "recombinative desorption, as the reaction changes (crystal: Si; face: (111); cover of the other sites: H; site: two neighbouring top atoms; site's atoms: Si and Ge)", "what_changes": "the reaction", "here": "H* + H* → H₂(g), at two neighbouring top atoms (Si–H and Ge–H)"}], "method": {"slab": "The slab has 8 atomic layers, and was built at the bulk's r²SCAN+rVV10 lattice constants. Its lowest two layers are held, as is the underside's ending of H. The top's reconstruction and cover were chosen, and weren't tested against others. For this record DFT relaxed all but the 27 held atoms of the slab's 90 (GeSi₇₁H₁₈), in a periodic cell of 11.53 by 11.53 Å at 120° (1.15 nm²) that is 27.5 Å high.", "dft": "Plane-wave PAW DFT in our DFT code, with a cutoff of 510 eV (around which the plane waves fade out), a 2×2 mesh of k-points shifted from Γ by 0.5 and 0.5 of a step, Gaussian smearing of 0.02 eV and a dipole correction. Each gas is one molecule in a box, at the same cutoff. Structures were converged on r²SCAN+rVV10's own forces, to 0.03 eV/Å unless a doubt says otherwise, by our optimiser, in which a learned potential only chooses the next point. Each energy is then a single point with a search for lower electronic states, magnetic ones included. The values in HSE06-D3(BJ), rev-vdW-DF2 and RPBE are such single points on r²SCAN+rVV10's structures, and not those methods' own minima or saddles. RPBE has no dispersion term, so can put a state that dispersion binds, as it does a large adsorbed molecule, far too high.", "search": "Paths were searched with the potential PET-MAD (PET-MAD-S 1.6, learned from r²SCAN without spin), with D3(BJ) added. From 1 choice of reacting atoms it relaxed 95 poses with the bonds half made, tried to climb from 1 of them to saddles, and drove the bonds from 10 other starts, and found 11 paths, repeats included. One of the lowest paths was then tried in DFT. Each saddle has a negative curvature in DFT, and was followed down on both sides. A lower path, or another reaction altogether, may exist.", "zero_point_terms": "They are harmonic, from the vibrations of 9 atoms at and around the reacting bonds, with all the others held. Each is for r²SCAN+rVV10's own states, and needn't suit a method whose value is between others."}, "known_errors": ["This sort of step missed our check against measurements. Against 6 measured barriers to the desorption of H₂ from Si, Ge and diamond, and of HCl and HBr from Ge, with zero-point terms added and the lowest of our mechanisms for each, r²SCAN+rVV10 was off by 0.33 eV on average (15% of their mean size), and too high in 4. On the same structures the error was 0.34 eV (15%) in HSE06-D3(BJ), 0.43 eV (19%) in rev-vdW-DF2, 0.49 eV (21%) in RPBE. Of 8 differences over 0.3 eV between those cases, r²SCAN+rVV10 had the right sign in 8, and was off by 0.63 eV (39%) on average. Most of the references rest on desorption peaks with an assumed prefactor, and are uncertain by about 15%. The largest misses, on diamond, are each for one mechanism. ", "In 94 random steps of this kind, a second search with two to four times the tries found a path more than 0.1 eV lower, or one with no barrier, in 6, where barriers averaged 1.0 eV. Six slower ones hadn't ended, and neither search can find a mechanism that wasn't among its routes.", "On our structures, mostly of non-metals, VASP's single points repeated 133 of r²SCAN+rVV10's barriers to 0.008 eV on average (1% of their mean size), and 159 reaction energies to 0.012 eV (1%). A finer k-mesh moved such values by under 0.01 eV on average (under 1%), and by 0.17 eV at most.", "Energies are electronic ones, extrapolated to no smearing, with no zero-point, thermal or entropy terms and no spin–orbit coupling. They hold for this slab and coverage, and the slab's size wasn't varied for this case."], "reacting_bonds": {"site_and_mechanism": "the two groups join and leave", "bonds_to_form": ["H89–H90"], "bonds_to_break": ["Si5–H89", "Ge1–H90"]}, "outcome": "One saddle was found on the path.", "values": [{"quantity": "barrier", "definition": "The energy of the saddle less that of the surface before the step.", "eV": {"r²SCAN+rVV10": 2.14, "HSE06-D3(BJ)": 2.16, "rev-vdW-DF2": 1.88, "RPBE": 1.95}, "agreement": "The slab's 3 methods with dispersion span 0.28 eV, or 13% of r²SCAN+rVV10's value.", "zero_point_term_to_add_eV": {"r²SCAN+rVV10": -0.1}}, {"quantity": "reverse barrier", "definition": "The energy of the saddle less that of the path's end.", "eV": {"r²SCAN+rVV10": 0.13, "HSE06-D3(BJ)": 0.15, "rev-vdW-DF2": -0.04, "RPBE": 0.13}, "agreement": "The slab's 3 methods with dispersion disagree on the sign, and span 0.19 eV, or 146% of r²SCAN+rVV10's value.", "zero_point_term_to_add_eV": {"r²SCAN+rVV10": 0.02}}, {"quantity": "largest rise", "definition": "Each method's own largest rise from one state to a later one, between the reactants and the products, among the states that it calculated. In r²SCAN+rVV10 it's from the surface before the step to the saddle.", "eV": {"r²SCAN+rVV10": 2.14, "HSE06-D3(BJ)": 2.16, "rev-vdW-DF2": 1.97, "RPBE": 1.95}, "agreement": "The slab's 3 methods with dispersion span 0.19 eV, or 9% of r²SCAN+rVV10's value.", "zero_point_term_to_add_eV": {"r²SCAN+rVV10": -0.1}}, {"quantity": "reaction energy", "definition": "The energy of the products apart less that of the surface before the step. It's negative where the step releases energy. The surface after is the lowest of 3 relaxed forms.", "eV": {"r²SCAN+rVV10": 2.04, "HSE06-D3(BJ)": 2.07, "rev-vdW-DF2": 1.97, "RPBE": 1.8}, "agreement": "The slab's 3 methods with dispersion agree on the sign, and span 0.10 eV, or 5% of r²SCAN+rVV10's value. RPBE, without dispersion, has the same sign as r²SCAN+rVV10.", "zero_point_term_to_add_eV": {"r²SCAN+rVV10": -0.15}}, {"quantity": "reaction energy before anything leaves", "definition": "The energy of the path's end less that of the surface before the step.", "eV": {"r²SCAN+rVV10": 2.01, "HSE06-D3(BJ)": 2.01, "rev-vdW-DF2": 1.91, "RPBE": 1.82}, "agreement": "The slab's 3 methods with dispersion agree on the sign, and span 0.10 eV, or 5% of r²SCAN+rVV10's value. RPBE, without dispersion, has the same sign as r²SCAN+rVV10.", "zero_point_term_to_add_eV": {"r²SCAN+rVV10": -0.12}}, {"quantity": "desorption energy of what leaves", "definition": "The energy of the products apart less that of the path's end. It includes the surface's relaxation afterwards, and no barrier to it was searched for.", "eV": {"r²SCAN+rVV10": 0.04, "HSE06-D3(BJ)": 0.07, "rev-vdW-DF2": 0.06, "RPBE": -0.02}, "agreement": "The slab's 3 methods with dispersion agree on the sign, and span 0.03 eV.", "zero_point_term_to_add_eV": {"r²SCAN+rVV10": -0.02}}], "rate_constants": {"about": "log₁₀ of rates in s⁻¹ over one saddle at one site, by harmonic transition-state theory. Each takes its method's energies, and r²SCAN+rVV10's quantum vibrations of the atoms that the zero-point terms cover, with those under 50 cm⁻¹ raised to that. The spread is that of the methods with dispersion. It isn't the whole error, since tunnelling, other paths, anharmonic motion and the other atoms' entropy are left out. None is given where a barrier is too low for the theory, or from a molecule that the method binds by under 3kT. They haven't been checked against measurements, and aren't rates of growth or etching.", "tables": [{"of": "From the surface before the step over the saddle.", "rates": [{"celsius": 400, "log10_per_second": {"r²SCAN+rVV10": -1.7, "HSE06-D3(BJ)": -1.8, "rev-vdW-DF2": 0.3, "RPBE": -0.3}, "spread_in_decades": 2.1}, {"celsius": 600, "log10_per_second": {"r²SCAN+rVV10": 1.9, "HSE06-D3(BJ)": 1.8, "rev-vdW-DF2": 3.4, "RPBE": 3.0}, "spread_in_decades": 1.6}, {"celsius": 800, "log10_per_second": {"r²SCAN+rVV10": 4.2, "HSE06-D3(BJ)": 4.1, "rev-vdW-DF2": 5.4, "RPBE": 5.1}, "spread_in_decades": 1.3}, {"celsius": 1000, "log10_per_second": {"r²SCAN+rVV10": 5.7, "HSE06-D3(BJ)": 5.7, "rev-vdW-DF2": 6.8, "RPBE": 6.5}, "spread_in_decades": 1.1}]}]}, "states": {"about": "All of these are r²SCAN+rVV10's, unless a key names another method. An atom's number is its place in the cell, and a bonded neighbour is any atom within about 1.3 times the sum of the covalent radii, which at a saddle can be a mere contact. Energies count from the surface before the step, with any arriving gas far away. An imaginary wavenumber is from DFT's curvature along a direction that the optimiser's model gave, so its size is a lower limit. Stiff vibrations are the harmonic ones above 1300 cm⁻¹, of the atoms around the reacting bonds alone. Bader's charges are left out where their basins were doubtful, and on a slab with covalent bonds between like atoms, where their signs can mislead. Löwdin's are on another scale, and are too positive by the electrons that their orbitals miss, as their mean shows. Atoms' moments are Hirshfeld's. A slab's gap and edges are those of the whole thin slab at its k-points, surface states and underside included, so they aren't the material's own. Those points omit Γ, so they can overstate even the slab's gap, and serve only to compare states. Where a molecule has no bound empty level, its LUMO is a state of its box. The dipole is the whole cell's, and is positive where its positive end is on top.", "in_order": [{"state": "the surface before the step", "is": "a minimum", "energy_eV": 0.0, "lengths_Å": {"H89–H90": 3.85, "Si5–H89": 1.5, "Ge1–H90": 1.54}, "stiff_vibrations_per_cm": [2053, 2144], "bonded_neighbours_Å": {"Ge1": "H90 1.54, Si10 2.38, Si14 2.38, Si13 2.38", "Si5": "H89 1.50, Si14 2.34, Si18 2.34, Si17 2.35", "H89": "Si5 1.50", "H90": "Ge1 1.54"}, "loewdin_charges_e": {"Ge1": 0.02, "Si5": 0.15, "H89": -0.05, "H90": -0.02, "mean of all atoms": 0.04}, "gap_eV": {"r²SCAN+rVV10": 1.26, "HSE06-D3(BJ)": 1.67}, "band_edges_from_the_vacuum_eV": {"r²SCAN+rVV10": {"highest_filled": -4.99, "lowest_empty": -3.73}, "HSE06-D3(BJ)": {"highest_filled": -5.21, "lowest_empty": -3.54}}, "dipole_e_Å": 0.0}, {"state": "the path's start", "is": "a minimum", "energy_eV": 0.0, "lengths_Å": {"H89–H90": 3.85, "Si5–H89": 1.5, "Ge1–H90": 1.54}}, {"state": "the saddle", "is": "a saddle", "energy_eV": 2.14, "lengths_Å": {"H89–H90": 0.83, "Si5–H89": 2.16, "Ge1–H90": 2.22}, "angles_deg": {"Si5–H89–H90": 132, "Ge1–H90–H89": 131}, "imaginary_wavenumber_per_cm": 458, "stiff_vibrations_per_cm": [2675], "bonded_neighbours_Å": {"Ge1": "Si14 2.36, Si13 2.38, Si10 2.39", "Si5": "Si14 2.31, Si17 2.34, Si18 2.34", "H89": "H90 0.83", "H90": "H89 0.83"}, "loewdin_charges_e": {"Ge1": -0.08, "Si5": 0.05, "H89": 0.01, "H90": 0.03, "mean of all atoms": 0.04}, "moments_muB": {"cell": 0.0, "Si5": -0.23, "Ge1": 0.22}, "gap_eV": {"r²SCAN+rVV10": 0.84, "HSE06-D3(BJ)": 1.24}, "dipole_e_Å": -0.04}, {"state": "the path's end", "is": "a minimum", "energy_eV": 2.01, "lengths_Å": {"H89–H90": 0.74, "Si5–H89": 3.51, "Ge1–H90": 3.27}, "stiff_vibrations_per_cm": [4374], "bonded_neighbours_Å": {"Ge1": "Si10 2.36, Si14 2.37, Si13 2.37", "Si5": "Si14 2.32, Si18 2.32, Si17 2.33", "H89": "H90 0.74", "H90": "H89 0.74"}, "loewdin_charges_e": {"Ge1": -0.06, "Si5": 0.03, "H89": 0.04, "H90": 0.03, "mean of all atoms": 0.04}, "moments_muB": {"cell": 0.0, "Si5": -0.57, "Ge1": 0.53}, "gap_eV": {"r²SCAN+rVV10": 0.94, "HSE06-D3(BJ)": 1.33}, "dipole_e_Å": -0.02}, {"state": "the surface after the step", "is": "a minimum", "bonded_neighbours_Å": {"Ge1": "Si10 2.37, Si14 2.37, Si13 2.37", "Si5": "Si14 2.32, Si18 2.32, Si17 2.33"}, "loewdin_charges_e": {"Ge1": -0.05, "Si5": 0.03, "mean of all atoms": 0.04}, "moments_muB": {"cell": 0.0, "Si5": -0.58, "Ge1": 0.55}, "gap_eV": {"r²SCAN+rVV10": 0.92, "HSE06-D3(BJ)": 1.33}, "band_edges_from_the_vacuum_eV": {"r²SCAN+rVV10": {"highest_filled": -5.02, "lowest_empty": -4.11}, "HSE06-D3(BJ)": {"highest_filled": -5.23, "lowest_empty": -3.9}}, "dipole_e_Å": -0.03}, {"state": "the leaving gas", "is": "a molecule of H₂", "lengths_Å": {"H89–H90": 0.74}, "stiff_vibrations_per_cm": [4434], "bonded_neighbours_Å": {"H89": "H90 0.74", "H90": "H89 0.74"}, "loewdin_charges_e": {"H89": 0.04, "H90": 0.04, "mean of all atoms": 0.04}, "homo_lumo_gap_eV": {"r²SCAN+rVV10": 10.91, "HSE06-D3(BJ)": 11.49}}]}, "structures": {"about": "Positions in Å of the reacting groups and the atoms that hold them, with the vacuum along +z. The slab is periodic in its plane, so two bonded atoms may be printed a cell apart. The minima and saddles are r²SCAN+rVV10's.", "the path's start": "Ge1 0.00 2.22 17.68; Si5 1.93 5.55 17.66; Si10 0.00 -0.03 16.90; Si13 -1.94 3.34 16.90; Si14 1.95 3.34 16.90; Si17 0.00 6.66 16.90; Si18 3.85 6.66 16.90; H89 1.93 5.55 19.16; H90 0.00 2.22 19.22", "the saddle": "Ge1 0.05 2.26 17.71; Si5 1.92 5.49 17.58; Si10 0.01 -0.01 16.95; Si13 -1.91 3.33 16.90; Si14 1.97 3.31 16.81; Si17 0.00 6.65 16.90; Si18 3.85 6.65 16.95; H89 1.03 4.44 19.24; H90 0.61 3.73 19.29", "the path's end": "Ge1 0.00 2.21 17.64; Si5 1.94 5.56 17.59; Si10 0.01 -0.04 16.89; Si13 -1.94 3.34 16.91; Si14 1.95 3.34 16.93; Si17 0.00 6.66 16.91; Si18 3.86 6.66 16.90; H89 0.76 4.22 20.61; H90 0.39 3.58 20.59"}, "run_times": ["relaxations with the learned potential PET-MAD and D3(BJ) (90 atoms): 20 s on 8 vCPUs (AMD EPYC).", "search for the step's paths with the learned potential PET-MAD and D3(BJ) (90 atoms): 391 s on 16 vCPUs (AMD EPYC).", "r²SCAN+rVV10 relaxation in our DFT code, with the learned potential PET-MAD choosing the steps, 4 runs (88 to 90 atoms): 45 to 138 s each on 16 vCPUs (AMD EPYC, Intel Xeon).", "r²SCAN+rVV10 single point in our DFT code, with a search for lower electronic states, 8 runs (88 to 90 atoms): 98 to 241 s each on 16 vCPUs (AMD EPYC, Intel Xeon).", "r²SCAN+rVV10 search for saddles and their ends in our DFT code, with the learned potential PET-MAD choosing the steps (90 atoms): 1,135 s on 16 vCPUs (AMD EPYC).", "r²SCAN+rVV10 relaxation of a molecule in our DFT code, with the learned potential PET-MAD choosing the steps (2 atoms): 18 s on 8 vCPUs (AMD EPYC).", "r²SCAN+rVV10 single point of a molecule in our DFT code, with a search for lower electronic states (2 atoms): 21 s on 8 vCPUs (AMD EPYC).", "rev-vdW-DF2 single point of a molecule in our DFT code, with a search for lower electronic states (2 atoms): 14 s on 8 vCPUs (AMD EPYC).", "RPBE single point of a molecule in our DFT code, with a search for lower electronic states (2 atoms): 9 s on 8 vCPUs (AMD EPYC).", "HSE06-D3(BJ) single point of a molecule in our DFT code, with a search for lower electronic states (2 atoms): 15 s on 8 vCPUs (AMD EPYC).", "rev-vdW-DF2 single point in our DFT code, with a search for lower electronic states (90 atoms): 52 s on 16 vCPUs (AMD EPYC).", "RPBE single point in our DFT code, with a search for lower electronic states (90 atoms): 40 s on 16 vCPUs (AMD EPYC).", "HSE06-D3(BJ) single point in our DFT code, with a search for lower electronic states (90 atoms): 20 s on one H200.", "rev-vdW-DF2 single points on 3 structures in our DFT code, with a search for lower electronic states (90 atoms): 315 s on 16 vCPUs (AMD EPYC).", "RPBE single points on 3 structures in our DFT code, with a search for lower electronic states (90 atoms): 287 s on 16 vCPUs (AMD EPYC).", "HSE06-D3(BJ) single points on 3 structures in our DFT code, with a search for lower electronic states (90 atoms): 53 s on one H200.", "r²SCAN+rVV10 force constants by finite differences in our DFT code, 4 runs (88 to 90 atoms): 570 to 1,616 s each on 16 vCPUs (AMD EPYC).", "r²SCAN+rVV10 force constants by finite differences in our DFT code (2 atoms): 32 s on 8 vCPUs (AMD EPYC)."]}